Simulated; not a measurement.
{"formula": "Ca2SnO4", "space_group": "Pbam", "property": "a calculation that gave no result", "of": {"calculation": "a search for hops in a learned potential", "settings": {"ion": "Ca", "by": "interstitial"}}, "method": {"name": "a search for hops in a learned potential, for the crystal as relaxed in r²SCAN", "program": "UPET 0.3.1, and the DFT code"}, "notes": ["The remaining notes are on the crystal's structure and ground state.", "The gap in r²SCAN is typically 20 to 30% too narrow, by our tests."], "caution": "Some of these results are doubtful; see the notes after them.", "structure": {"cell": {"a": 5.745, "b": 9.714, "c": 3.266}, "sites": [["Ca", "4g", 0.0703, 0.3183, 0], ["Sn", "2b", 0, 0, 0.5], ["O", "4g", 0.2274, 0.0484, 0], ["O", "4h", 0.1356, 0.8072, 0.5]], "relaxed_in": "r²SCAN", "starting_structure": "a measured one from the Crystallography Open Database"}, "ground_state": {"method": "r²SCAN", "program": "dft", "energy_above_hull_meV_per_atom": 0, "magnetic_order": "none"}, "notes_on_the_results": {"notes": ["No barrier is given for interstitial Ca, since the search in the learned potential failed to reach the saddle of a hop that may decide the barrier, and a second search, in PET-OMat, gave no sound path either. So DFT had no sound path to calculate. The search ran in the learned potential PET-MAD, in a supercell of 56 atoms that repeats every 8.7 Å, with the crystal's lattice held. The interstitial and its saddles were then relaxed again in a cell of 224 atoms (15.1 Å), whose energies are given. The potential has no notion of charge. The interstitial can rest in several forms. Form A is at (0.21, 0.07, 0.50), with 5 O at 2.16 to 2.35 Å and 1 Sn at 2.85 Å (1 atom of Sn has moved 1.5 Å). Form B, which is 0.71 eV lower, is at (0.00, 0.50, 0.50), with 4 O at 2.26 Å, 2 more O at 2.72 to 2.78 Å and 2 Sn at 2.99 Å. Energies are counted from the interstitial's lowest form. The interstitial's lowest hops are one from form B to form A, of 1.80 Å in the ab plane, with its saddle at 0.89 eV; one from form A to form A, in which 2 atoms move together, by 3.20 and 2.86 Å, at 1.17 eV; one from form A to form A, in which 2 atoms move together, by 2.87 and 2.86 Å, at 1.17 eV; one from form B to form A, in which 2 atoms move together, by 3.20 and 2.46 Å, at 1.17 eV; one from form B to form B, in which 2 atoms move together, by 2.41 and 2.41 Å, at 1.18 eV. Of 40 candidate hops, 25 were followed to a saddle. As the potential relaxes them, without DFT, the hops that it followed to a saddle cross the crystal along c at 1.17 eV, which fails a check and may be far off. That figure doesn't count as a value. Halfway along, and roughly relaxed by the potential in the smaller cell, one hop whose saddle wasn't reached lies at 0.15 eV. The search broke down there, so that is no result. Every barrier, place, length and energy here, but the perfect crystal's, comes from structures that the learned potential relaxed and DFT didn't. Fixed settings of the search for hops, unless a run says otherwise: BFGS relaxes the defect's forms to 0.015 eV/Å or for 150 steps, whichever comes first. A band starts with 5 to 9 images between its ends, and has springs of 1 eV/Å² and the improved tangent. FIRE moves it to 0.3 eV/Å or for 25 steps, and then, with its top image climbing and looser limits for the others, to 0.04 eV/Å or for 80 steps. A band that passes a resting place is split there. A top image that hasn't settled is then moved on its own, by BFGS. A hop is given up if its ends relax to other places, if over 0.12 eV/Å is left on its top image, or if an atom jumps over 2.2 Å between images. In a larger cell BFGS relaxes each form and saddle to 0.01 eV/Å or for 110 steps, with a saddle kept from moving along its band. Any band still running 120 minutes into the search is stopped, and so is any relaxation at 180 minutes. Within one search, any second potential only recalculates the energies, with no atom moved, and its figures aren't given here.", "In hindsight, the atoms don't move in step in the hop whose moves are 3.20 and 2.46 Å, though they're said to move together. At the top of its path, at least one of them has under a third of the fastest one's pace, for the length of its move."]}, "run_times": {"this_calculation": ["The learned potential PET-MAD, relaxations and nudged elastic bands for an interstitial's hops (57 atoms, at least 25 paths, minima and saddles relaxed again with 225 atoms): 87 min on 16 vCPUs (AMD EPYC).", "The learned potential PET-OMat, relaxations and nudged elastic bands for an interstitial's hops (57 atoms, at least 6 paths, minima and saddles relaxed again with 225 atoms): 64 min on 16 vCPUs (AMD EPYC).", "Together these used 40 vCPU-hours."]}}